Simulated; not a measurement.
{"material": "amorphous SiO₂/largely crystalline HfO₂ with an oxide layer of 75% Nb and 25% Y", "family": "dipole layers between amorphous silica and largely crystalline hafnia", "design": {"dopant": "Y", "codopant": "Nb", "share": 75}, "added_cations_1e14_per_cm2": {"Nb": 5.44, "Y": 1.81}, "method": "Learned potentials made this structure. NEP89 quenched the two films, and PET-MAD relaxed them, and then, with every mass set to 25 u, melted the middle of the stack at 5000 K, held it at 3200 K for 4.5 ps, cooled it to 1400 K in 9 ps and then to 100 K, and relaxed it. r²SCAN at 500 eV (PAW, Γ point, dipole correction) then relaxed it for up to 12 steps, towards 0.12 eV/Å. Atoms tagged 0 stayed where the potentials put them, and those tagged 2 moved as one body. The undoped stacks' and crystalline oxides' values were calculated beforehand in the DFT code, with the same PAW files. A threshold shift is the vacuum step of a blank, which is the same stack with a layer of HfO₂, less this stack's.", "check_against_measurements": "This method missed its check: for six elements, differences between mean shifts were 0.32 V off, where 0.25 was allowed and predicting no change gives 0.44. That supports a large change's direction, and not its size. The other quantities are unchecked. No measured shift was compared for Nb. Measured with Y alone, in other stacks: −0.14 V for 0.1 nm of its oxide, and −0.22 V for 0.7 nm (Zheng et al., IEEE Transactions on Electron Devices, 2022).", "limits": "There is no silicon channel, gate metal or fixed charge, and the layer was put at the interface by hand. The potentials have no explicit long-range electrostatics. PET-MAD's energies favour large dipoles more than r²SCAN's do, so it probably exaggerates differences between layers. The slab's free faces can set its gap. The melt's height is fixed by an assumed volume for each oxide, which the added thickness mostly repeats.", "note": "This is one small glass. Its step scatters from glass to glass by 0.6 to 1.2 V, depending on the layer, so only the mean of many is a prediction. A state's shares are as the DFT code divides it among the atoms, and another division would give other shares.", "zero_of_the_shifts": "The blank only adds HfO₂ to HfO₂, which should shift nothing, yet its vacuum step lies 0.26 ± 0.05 V from that of the stack with no layer, for an unknown cause. So the zero of these shifts is unsure by about that much, and those from the blank were mostly more negative than the measured ones. This layer's mean shift is negative from the blank and positive from the stack with no layer, so the calculation doesn't show which way it moves a threshold.", "threshold_shift_of_all_cells_V": {"mean": -0.268, "standard_error": 0.062, "cells": 126, "mean_from_the_stack_with_no_layer": 0.007}, "r2SCAN": {"vacuum_step_hafnia_less_silica_eV": -1.825, "slab_gap_eV": 3.333, "highest_filled_state_shares": {"O": 0.95, "Si": 0.03, "Hf": 0.01, "Y": 0.01, "Nb": 0.01}, "lowest_empty_state_shares": {"O": 0.29, "Si": 0.0, "Hf": 0.06, "Y": 0.0, "Nb": 0.65}, "threshold_shift_V": 0.206, "largest_force_left_eV_per_angstrom": 0.068, "dopants": {"Nb": {"effective_coordination_number": 4.35, "oxygen_bond_angstrom": 1.902, "share_of_its_oxygens_on_Si": 0.09, "share_of_its_oxygens_on_Hf": 0.52}, "Y": {"effective_coordination_number": 5.33, "oxygen_bond_angstrom": 2.245, "share_of_its_oxygens_on_Si": 0.36, "share_of_its_oxygens_on_Hf": 0.18}}, "Si_O_Si_bridges": 47, "oxygens_on_one_Si": 3, "O_O_bonds": 0}, "structure_from_the_learned_potentials": {"cell_angstrom": [10.5, 10.5, 30.0], "elements": "O O O O O O Si Si O Si Si O Si Si O O O Si O O O O O Si O Si O O O O O O Si O O Si Si Si O Si O O O O Si O O O Si O O Si Si Si O Si O O O Si O Si O O O Si O O O Si O O O Hf O Hf O O Hf O O O O O Hf Hf O O O O O O Hf O Hf O O O O Hf O O O O O O Hf Hf Hf Hf O O Hf O O O Hf Hf O O O Hf O O O Hf Hf Hf O Hf O O O Hf Hf O O Hf O O O O O Hf Y O Nb O O O O Nb O O O O O Nb O O O O O Nb O Y Nb O O Nb", "tags": "01001011010111000000111110000110010111011001010100001110001000111111111121122112221212221211211211112221111212112222212221212222212112111211211111111111111111111111111111", "positions_angstrom": [[6.141, 8.973, 7.524], [10.247, 4.258, 11.337], [9.391, 1.949, 9.284], [10.166, 5.298, 6.478], [1.029, 7.823, 10.114], [6.963, 2.756, 8.636], [8.334, 3.191, 9.366], [1.181, 9.858, 13.744], [1.742, 6.793, 5.706], [4.54, 8.7, 10.693], [8.683, 5.002, 7.084], [8.819, 0.41, 11.333], [8.867, 3.853, 12.071], [3.652, 7.954, 13.414], [5.403, 3.307, 6.678], [3.148, 7.397, 7.882], [1.824, 9.548, 8.207], [3.17, 6.574, 6.478], [3.683, 3.306, 8.656], [4.172, 9.455, 9.273], [5.768, 9.462, 11.468], [9.085, 2.548, 12.994], [9.373, 7.17, 11.357], [3.504, 3.565, 10.27], [4.833, 7.149, 10.361], [0.199, 6.823, 6.228], [8.494, 9.266, 6.8], [4.538, 7.1, 5.749], [6.724, 8.22, 5.228], [3.222, 2.199, 11.16], [8.426, 3.699, 15.321], [7.877, 6.436, 6.862], [0.592, 8.653, 8.794], [2.189, 4.513, 10.425], [10.077, 9.801, 9.277], [9.03, 0.416, 9.731], [0.444, 7.524, 11.599], [6.403, 8.99, 12.902], [7.638, 0.006, 9.038], [7.972, 6.498, 11.805], [3.612, 6.39, 13.613], [3.407, 5.007, 6.729], [8.854, 4.558, 8.657], [1.18, 6.204, 12.224], [5.357, 8.448, 6.167], [8.274, 5.188, 12.744], [4.016, 9.436, 6.509], [2.526, 8.774, 14.319], [8.147, 7.855, 6.018], [7.968, 3.675, 6.398], [6.979, 1.038, 6.691], [7.304, 10.127, 7.511], [2.032, 1.955, 12.28], [5.52, 5.72, 10.126], [4.564, 6.756, 16.305], [4.506, 4.257, 7.645], [0.11, 7.644, 7.63], [5.345, 5.358, 8.558], [7.175, 7.612, 12.594], [3.329, 9.028, 7.957], [9.567, 7.525, 5.25], [6.842, 2.643, 7.026], [7.881, 3.385, 10.889], [10.164, 0.29, 13.641], [3.44, 8.577, 11.906], [9.76, 1.2, 12.38], [4.772, 4.445, 10.846], [8.618, 10.469, 19.127], [7.065, 5.958, 10.56], [1.254, 4.662, 11.732], [0.663, 8.781, 12.586], [0.613, 1.597, 11.557], [10.346, 3.662, 24.77], [3.528, 9.677, 18.977], [10.39, 7.856, 20.707], [10.344, 10.353, 23.244], [5.095, 9.234, 22.957], [5.073, 2.998, 19.197], [5.002, 6.91, 20.58], [5.094, 6.512, 22.758], [5.095, 3.983, 22.948], [6.843, 3.663, 24.767], [6.677, 6.162, 14.697], [8.594, 9.238, 22.952], [3.304, 4.124, 19.424], [6.845, 5.101, 23.238], [10.347, 6.469, 24.71], [10.342, 1.219, 24.721], [1.579, 2.814, 19.017], [1.594, 9.233, 22.953], [10.304, 5.361, 21.126], [3.371, 5.461, 21.113], [1.594, 7.76, 24.341], [3.454, 0.157, 20.968], [5.141, 1.507, 20.638], [8.596, 3.988, 22.956], [6.759, 5.426, 21.082], [5.088, 5.439, 19.166], [2.974, 8.642, 17.323], [6.813, 9.317, 19.154], [5.102, 1.262, 22.76], [8.595, 6.515, 22.755], [3.342, 8.909, 24.772], [0.391, 2.104, 16.599], [0.311, 8.04, 17.73], [1.488, 10.318, 19.247], [9.156, 6.617, 17.365], [1.595, 2.514, 24.346], [8.489, 6.71, 20.69], [5.094, 7.762, 24.344], [0.595, 9.545, 15.324], [8.87, 7.664, 15.773], [10.347, 5.099, 23.238], [3.345, 6.466, 24.714], [1.599, 6.51, 22.756], [10.343, 8.91, 24.768], [3.345, 10.347, 23.243], [10.246, 9.314, 19.369], [6.844, 6.469, 24.712], [6.845, 8.911, 24.77], [8.596, 1.267, 22.76], [1.605, 1.432, 20.622], [1.597, 3.98, 22.951], [6.73, 8.996, 17.02], [3.346, 3.66, 24.769], [3.346, 5.099, 23.239], [8.594, 7.765, 24.34], [5.096, 2.515, 24.342], [3.347, 1.218, 24.713], [8.681, 1.44, 20.599], [1.591, 1.26, 22.763], [5.081, 8.241, 19.044], [3.056, 7.978, 20.356], [6.845, 10.353, 23.245], [10.411, 4.128, 19.424], [10.293, 0.084, 21.106], [5.314, 3.841, 15.304], [8.595, 2.515, 24.347], [2.733, 2.718, 15.211], [7.043, 2.773, 20.601], [6.849, 1.22, 24.721], [10.395, 2.622, 20.926], [1.659, 6.386, 15.792], [1.6, 6.697, 20.729], [3.343, 4.929, 15.198], [1.587, 5.4, 19.233], [6.119, 7.508, 15.953], [5.309, 0.246, 19.068], [7.092, 6.182, 17.13], [5.168, 8.506, 13.964], [8.494, 5.242, 19.312], [2.317, 2.318, 16.906], [9.998, 4.733, 17.409], [6.838, 7.956, 20.777], [7.308, 9.952, 13.764], [8.548, 7.891, 18.915], [6.88, 0.21, 21.075], [1.623, 8.117, 16.247], [3.153, 4.012, 17.379], [2.186, 0.643, 13.264], [3.197, 0.866, 17.595], [7.156, 3.674, 17.584], [1.812, 3.544, 12.832], [9.126, 2.679, 16.856], [8.346, 1.117, 16.447], [8.763, 9.816, 15.294], [6.852, 4.602, 15.76], [9.137, 2.558, 18.81], [3.29, 2.652, 20.869], [6.623, 4.201, 19.343]]}, "structure_after_r2SCAN": {"cell_angstrom": [10.5, 10.5, 30.0], "elements": "O O O O O O Si Si O Si Si O Si Si O O O Si O O O O O Si O Si O O O O O O Si O O Si Si Si O Si O O O O Si O O O Si O O Si Si Si O Si O O O Si O Si O O O Si O O O Si O O O Hf O Hf O O Hf O O O O O Hf Hf O O O O O O Hf O Hf O O O O Hf O O O O O O Hf Hf Hf Hf O O Hf O O O Hf Hf O O O Hf O O O Hf Hf Hf O Hf O O O Hf Hf O O Hf O O O O O Hf Y O Nb O O O O Nb O O O O O Nb O O O O O Nb O Y Nb O O Nb", "tags": "01001011010111000000111110000110010111011001010100001110001000111111111121122112221212221211211211112221111212112222212221212222212112111211211111111111111111111111111111", "positions_angstrom": [[6.141, 8.973, 7.524], [10.213, 4.337, 11.319], [9.391, 1.949, 9.284], [10.166, 5.298, 6.478], [1.03, 7.849, 10.13], [6.963, 2.756, 8.636], [8.332, 3.193, 9.364], [1.199, 9.974, 13.738], [1.742, 6.793, 5.706], [4.561, 8.748, 10.692], [8.683, 5.002, 7.084], [8.814, 0.439, 11.324], [8.84, 3.917, 12.057], [3.679, 8.13, 13.414], [5.403, 3.307, 6.678], [3.148, 7.397, 7.882], [1.824, 9.548, 8.207], [3.17, 6.574, 6.478], [3.683, 3.306, 8.656], [4.172, 9.455, 9.273], [5.779, 9.554, 11.446], [9.087, 2.608, 12.973], [9.377, 7.234, 11.392], [3.497, 3.61, 10.26], [4.843, 7.19, 10.386], [0.199, 6.823, 6.228], [8.494, 9.266, 6.8], [4.538, 7.1, 5.749], [6.724, 8.22, 5.228], [3.226, 2.253, 11.156], [8.503, 4.015, 15.328], [7.877, 6.436, 6.862], [0.592, 8.653, 8.794], [2.172, 4.55, 10.41], [10.077, 9.801, 9.277], [9.032, 0.418, 9.721], [0.453, 7.579, 11.624], [6.433, 9.09, 12.87], [7.638, 0.006, 9.038], [7.96, 6.562, 11.781], [3.663, 6.57, 13.612], [3.407, 5.007, 6.729], [8.854, 4.558, 8.657], [1.183, 6.247, 12.234], [5.357, 8.448, 6.167], [8.224, 5.246, 12.735], [4.016, 9.436, 6.509], [2.565, 8.941, 14.335], [8.147, 7.855, 6.018], [7.968, 3.675, 6.398], [6.979, 1.038, 6.691], [7.304, 10.127, 7.511], [2.017, 2.03, 12.246], [5.519, 5.756, 10.119], [4.637, 7.112, 16.334], [4.506, 4.257, 7.645], [0.11, 7.644, 7.63], [5.345, 5.358, 8.558], [7.134, 7.69, 12.523], [3.329, 9.028, 7.957], [9.567, 7.525, 5.25], [6.842, 2.643, 7.026], [7.869, 3.411, 10.881], [10.171, 0.365, 13.593], [3.449, 8.693, 11.895], [9.759, 1.269, 12.332], [4.755, 4.497, 10.848], [8.664, 10.874, 19.158], [7.074, 5.999, 10.531], [1.23, 4.716, 11.711], [0.7, 8.833, 12.619], [0.613, 1.638, 11.505], [10.4, 4.16, 24.786], [3.588, 10.108, 18.988], [10.455, 8.31, 20.73], [10.398, 10.851, 23.261], [5.148, 9.733, 22.973], [5.13, 3.431, 19.233], [5.06, 7.353, 20.588], [5.148, 7.011, 22.774], [5.149, 4.481, 22.964], [6.896, 4.162, 24.783], [6.812, 6.538, 14.732], [8.648, 9.736, 22.968], [3.362, 4.548, 19.457], [6.898, 5.6, 23.254], [10.401, 6.967, 24.726], [10.396, 1.718, 24.738], [1.626, 3.217, 19.033], [1.647, 9.731, 22.969], [10.359, 5.824, 21.137], [3.428, 5.92, 21.131], [1.647, 8.259, 24.358], [3.511, 0.61, 20.98], [5.198, 1.942, 20.648], [8.649, 4.486, 22.972], [6.801, 5.889, 21.094], [5.151, 5.868, 19.182], [3.052, 9.044, 17.347], [6.872, 9.728, 19.136], [5.156, 1.76, 22.777], [8.648, 7.013, 22.771], [3.395, 9.407, 24.788], [0.454, 2.486, 16.64], [0.384, 8.407, 17.792], [1.542, 10.733, 19.272], [9.218, 6.992, 17.405], [1.648, 3.012, 24.362], [8.551, 7.156, 20.705], [5.148, 8.26, 24.36], [0.654, 9.787, 15.346], [8.988, 7.968, 15.783], [10.4, 5.598, 23.254], [3.399, 6.964, 24.73], [1.653, 7.008, 22.772], [10.396, 9.408, 24.785], [3.398, 10.845, 23.26], [10.304, 9.735, 19.375], [6.898, 6.968, 24.729], [6.899, 9.409, 24.786], [8.649, 1.766, 22.777], [1.647, 1.867, 20.637], [1.65, 4.479, 22.968], [6.838, 9.362, 16.999], [3.4, 4.158, 24.785], [3.399, 5.597, 23.255], [8.647, 8.263, 24.356], [5.15, 3.014, 24.359], [3.401, 1.716, 24.729], [8.735, 1.869, 20.612], [1.644, 1.759, 22.78], [5.14, 8.661, 19.038], [3.116, 8.416, 20.371], [6.898, 10.851, 23.262], [10.465, 4.542, 19.451], [10.348, 0.54, 21.114], [5.422, 4.214, 15.35], [8.649, 3.013, 24.363], [2.789, 3.075, 15.261], [7.114, 3.242, 20.613], [6.903, 1.718, 24.737], [10.446, 3.078, 20.964], [1.771, 6.681, 15.911], [1.656, 7.138, 20.737], [3.43, 5.244, 15.276], [1.64, 5.812, 19.26], [6.177, 7.87, 15.955], [5.385, 0.666, 19.089], [7.16, 6.556, 17.164], [5.186, 8.692, 13.95], [8.552, 5.658, 19.352], [2.372, 2.696, 16.957], [10.038, 5.108, 17.44], [6.895, 8.412, 20.784], [7.349, 10.002, 13.78], [8.606, 8.297, 18.928], [6.935, 0.691, 21.107], [1.709, 8.42, 16.31], [3.226, 4.384, 17.426], [2.187, 0.762, 13.271], [3.287, 1.262, 17.635], [7.229, 4.054, 17.61], [1.758, 3.588, 12.8], [9.179, 3.028, 16.878], [8.452, 1.44, 16.47], [8.809, 10.094, 15.311], [6.96, 4.971, 15.785], [9.205, 2.942, 18.842], [3.328, 3.098, 20.897], [6.686, 4.642, 19.36]]}, "run_times": ["melt and quench of 2 cells with the learned potential PET-MAD, 64 runs (170 atoms): 3,307 to 7,091 s each on 4 vCPUs (AMD EPYC, Intel Xeon).", "r²SCAN relaxation, 127 runs (170 atoms): 112 to 1,051 s each on 16 vCPUs (AMD EPYC, Intel Xeon).", "HSE06 single point, 4 runs (170 atoms): 429 to 949 s each on 16 vCPUs (AMD EPYC, Intel Xeon)."]}